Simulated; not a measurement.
{"formula": "BaAu2SnSe3S", "space_group": "P1", "property": "infrared spectrum", "method": {"name": "r²SCAN+rVV10, from the harmonic vibrations at Γ and the Born charges, with the response to a field in r²SCAN", "program": "dft", "known_error": "In our tests of r²SCAN on 200 measured infrared and Raman lines of 41 crystals, half of the frequencies were within 1.6% and nine in ten within 7%, soft ones worst, but no intensity was compared with a measurement."}, "notes": ["By symmetry, the optical modes are 21A, seen in both Raman and infrared spectra.", "Only a few kinds of bond are examined in naming a mode's motion, so it may also stretch others.", "The lines are at their harmonic, transverse frequencies. Stability away from Γ wasn't calculated. Intensities are areas, averaged over directions and for a mole of the formula as it's written. A relative one has the largest as 100. Only the main shares of the kinetic energy are given.", "The values leave out spin–orbit coupling."], "caution": "The crystal's structure or ground state is in some doubt; see the notes after the results.", "values": {"infrared_active_lines": 21, "strongest_line_cm-1": 322, "its_intensity_km_per_mol": 214, "total_intensity_km_per_mol": 1052, "highest_polar_longitudinal_frequency_cm-1": 333, "lines": [{"frequency_cm-1": 30, "symmetry": "A", "relative_intensity": 8, "raman_active": true, "kinetic_energy": "Ba 61%, Se 20%, Au 15%"}, {"frequency_cm-1": 34, "symmetry": "A", "relative_intensity": 9, "raman_active": true, "kinetic_energy": "Ba 50%, Au 24%, Se 23%"}, {"frequency_cm-1": 50, "symmetry": "A", "relative_intensity": 0, "raman_active": true, "kinetic_energy": "Au 81%"}, {"frequency_cm-1": 56, "symmetry": "A", "relative_intensity": 4, "raman_active": true, "kinetic_energy": "Au 50%, Ba 25%"}, {"frequency_cm-1": 58, "symmetry": "A", "relative_intensity": 3, "raman_active": true, "kinetic_energy": "Sn 30%, Au 28%, Se 22%"}, {"frequency_cm-1": 65, "symmetry": "A", "relative_intensity": 2, "raman_active": true, "kinetic_energy": "Au 79%"}, {"frequency_cm-1": 76, "symmetry": "A", "relative_intensity": 0, "raman_active": true, "kinetic_energy": "Au 98%"}, {"frequency_cm-1": 87, "symmetry": "A", "relative_intensity": 3, "raman_active": true, "kinetic_energy": "Sn 35%, Ba 30%, Se 28%"}, {"frequency_cm-1": 97, "symmetry": "A", "relative_intensity": 7, "raman_active": true, "kinetic_energy": "Sn 51%, Se 25%, Au 16%"}, {"frequency_cm-1": 104, "symmetry": "A", "relative_intensity": 22, "raman_active": true, "kinetic_energy": "Se 71%, Ba 24%"}, {"frequency_cm-1": 108, "symmetry": "A", "relative_intensity": 21, "raman_active": true, "kinetic_energy": "Se 82%"}, {"frequency_cm-1": 122, "symmetry": "A", "relative_intensity": 36, "raman_active": true, "kinetic_energy": "Se 70%, Ba 19%"}, {"frequency_cm-1": 153, "symmetry": "A", "relative_intensity": 64, "raman_active": true, "kinetic_energy": "S 81%"}, {"frequency_cm-1": 187, "symmetry": "A", "relative_intensity": 0, "raman_active": true, "kinetic_energy": "Se 98%"}, {"frequency_cm-1": 196, "symmetry": "A", "relative_intensity": 8, "raman_active": true, "kinetic_energy": "Se 84%"}, {"frequency_cm-1": 201, "symmetry": "A", "relative_intensity": 16, "raman_active": true, "kinetic_energy": "Se 77%, Au 18%"}, {"frequency_cm-1": 221, "symmetry": "A", "relative_intensity": 60, "raman_active": true, "kinetic_energy": "Se 60%, Au 30%"}, {"frequency_cm-1": 228, "symmetry": "A", "relative_intensity": 55, "raman_active": true, "kinetic_energy": "Se 57%, Sn 39%"}, {"frequency_cm-1": 234, "symmetry": "A", "relative_intensity": 38, "raman_active": true, "kinetic_energy": "Se 58%, Sn 36%"}, {"frequency_cm-1": 306, "symmetry": "A", "relative_intensity": 36, "raman_active": true, "kinetic_energy": "S 85%", "motion": "stretches Au–S"}, {"frequency_cm-1": 322, "symmetry": "A", "relative_intensity": 100, "raman_active": true, "kinetic_energy": "S 82%, Sn 16%", "motion": "stretches Sn–S"}]}, "structure": {"cell": {"a": 6.632, "b": 6.685, "c": 6.706, "alpha": 103.27, "beta": 119.15, "gamma": 106.07}, "sites": [["Ba", "1a", 0, 0, 0], ["Au", "1a", 0.4979, 0.6773, 0.1761], ["Au", "1a", 0.5022, 0.3133, 0.837], ["Sn", "1a", 0.9932, 0.4906, 0.4942], ["Se", "1a", 0.0248, 0.4917, 0.8902], ["Se", "1a", 0.3996, 0.4912, 0.5414], ["Se", "1a", 0.9714, 0.8594, 0.4651], ["S", "1a", 0.6154, 0.1457, 0.1185]], "relaxed_in": "r²SCAN+rVV10", "starting_structure": "a calculated one from the Open Quantum Materials Database"}, "ground_state": {"method": "r²SCAN+rVV10", "program": "dft", "energy_above_hull_meV_per_atom": 27, "magnetic_order": "none"}, "notes_on_the_results": {"notes": ["The Born charges, as means over directions and each element's atoms, are 2.88 for Ba, 0.42 for Au, 2.95 for Sn, −1.61 for Se and −1.84 for S. A line's dipole needn't follow from the mean Born charges, since their principal values run from 2.26 to 3.32 for Ba, from −0.06 to 1.02 for Au, from 2.05 to 3.78 for Sn, from −2.10 to −1.22 for Se and from −2.38 to −1.47 for S.", "The remaining notes are on the crystal's structure and ground state.", "At its size, the gap in r²SCAN+rVV10 is typically 20 to 40% too narrow, by our tests, and can be under half the real one."]}, "run_times": {"this_property": ["r²SCAN+rVV10 finite-difference Γ-point phonons with their ground state (8 atoms, 5×5×5 k-mesh): 2.9 min on 16 vCPUs (AMD EPYC).", "r²SCAN DFPT permittivity and Born charges with their ground state (8 atoms, 5×5×5 k-mesh, further k-points of its own for the field's response): 68 s on 16 vCPUs (AMD EPYC).", "Together these used 65 vCPU-minutes."]}}